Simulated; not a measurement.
{"formula": "SrAuZn", "space_group": "C2/m", "property": "orbital make-up of the electronic states", "method": {"name": "r²SCAN, with Löwdin's projections of the states", "program": "our DFT code", "known_error": "In our tests on 61 crystals, our DFT code and VASP agreed within 0.05 eV on a centre and 1 point on a share nine times in ten, but another choice of orbitals often changes a share by 10 to 60% of itself, and typically moves a centre by 0.1 eV, or by 0.3 for an early metal's d and 0.7 for a metal's p."}, "notes": ["Our DFT code projects the states on free atoms' orbitals, made orthogonal by Löwdin's method, and our own script averages over energy, so counts and shares are approximate.", "A shell's centre is the mean energy of the middle 80% of its filled states, over all its element's atoms, and its marks are the means around their 10% and 90% points. Its count includes its share of the bonds, so a formally empty shell has one too.", "In our tests against measurement (in arXiv:1505.05245 and arXiv:2007.11150), r²SCAN put the d states of Zn and Cd 1.6 to 3.2 eV too high.", "Energies are from the Fermi level, and states are counted down to −12 eV, or −17 for Zn 3d. A shell may have gaps between its marks, so its centre is a mean and needn't be a level. Weight in a distant band can pull a mark far out, and the centre too.", "Densities of states are of both spins, and are converged to about 5%, except beside narrow peaks and in dips. Those at the Fermi level are averaged over about 0.1 eV, so beside a steep edge they take in its tail.", "The empty d shell of Sr is projected on for the shares, and not for the counts.", "The d shell of Sr is wide enough to take in part of the neighbours' states, so its weight at the Fermi level can be too high.", "These states are calculated without spin–orbit coupling, which would split Au 5d."], "caution": "Some of these results are doubtful; see the notes after them.", "values": {"filled_shells": {"Au 5d": {"electrons_per_atom": 9.8, "centre_eV": -4.7, "lower_mark_eV": -5.6, "upper_mark_eV": -3.9}, "Zn 3d": {"electrons_per_atom": 10.0, "centre_eV": -7.48, "lower_mark_eV": -7.6, "upper_mark_eV": -7.2}}, "states_at_the_fermi_level_per_eV_per_atom": 0.5, "mean_states_per_eV_per_atom_in_ranges_from_the_fermi_level": {"−1.5 to 0 eV": 0.34, "−0.3 to 0 eV": 0.54, "0 to 0.3 eV": 0.52, "0 to 1.5 eV": 0.53}, "shares_at_the_fermi_level_percent": {"Sr 4d": 41, "Au 5d": 3, "the rest": 55}, "states_at_the_fermi_level_per_eV_per_atom_of_its_element": {"Sr 4d": 0.61, "Au 5d": 0.048, "Zn 3d": 0.005}}, "structure": {"cell": {"a": 11.02, "b": 4.572, "c": 7.671, "beta": 132.07}, "sites": [["Sr", "4i", 0.0473, 0, 0.3034], ["Au", "4i", 0.3227, 0, 0.2672], ["Zn", "4i", 0.3361, 0, 0.8995]], "relaxed_in": "r²SCAN", "starting_structure": "a calculated one from the Alexandria database"}, "ground_state": {"method": "r²SCAN", "program": "our DFT code", "energy_above_hull_meV_per_atom": 33, "magnetic_order": "none"}, "notes_on_the_results": {"notes": ["Within 1.5 eV of the Fermi level the density of states, per eV and atom and averaged over about 0.1 eV, is highest (0.75) at +0.60 eV. It stays above half of that from −0.42 to +1.43 eV. Within 1.5 eV of the Fermi level it is lowest (0.23) at −1.30 eV.", "The rest of the states lies in shells that aren't named, such as most elements' outer s, or in no orbital, as between the atoms. At the Fermi level it is so large that the named shells are a poor description. Most metals' empty p shells aren't projected on, so their neighbours' counts and shares take in part of that weight.", "The remaining notes are on the crystal's structure and ground state.", "The crystal lies 33 meV per atom above another structure of this formula, one from Alexandria in space group P-6m2."]}, "run_times": {"this_property": ["Our DFT code, r²SCAN single point with density of states, 2 runs (6 atoms, 9×9×9 k-mesh, 17×17×17 k-mesh for the density of states): 29 s each on 16 vCPUs (AMD EPYC).", "Of these, the runs added for the analysis of the shells (methods run: r²SCAN) used 7.7 vCPU-minutes.", "Of these, the runs added for the analysis of the Fermi level (methods run: r²SCAN) used 7.7 vCPU-minutes.", "A calculation may also rest on runs that weren't added for it."]}}